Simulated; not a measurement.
{"formula": "Ca6ZnGa3", "space_group": "P2_1/m", "property": "relaxed structure and formation energy", "method": {"name": "r²SCAN", "program": "dft", "known_error": "On alloys and other crystals with few anions or none in our tests, it missed measured formation enthalpies by 0.05 eV per atom and volumes by 1.5% on average. Its competing phases and elements may have used any of our builds. Put on one zero, their energies agreed within 0.13 meV per atom in nine of ten, but about one magnetic run in fifty ended in another state."}, "notes": ["A learned potential took the relaxation's first steps, and DFT finished it. No distortion of lower symmetry was looked for, except any that an order of spins or orbitals brings, so the crystal may be unstable against one.", "The hull is built from a list of measured and predicted phases of these elements, in the same method. Most of those were relaxed by a learned potential and then loosely by DFT, which in a few left the potential's cell as it was.", "The states at the Fermi level are averaged over about 0.1 eV.", "A label such as Ca1 counts that element's sites, in the structure's order.", "The formation energy is relative to fcc Ca, hcp Zn and α-Ga.", "Our list of phases has no other structure of this formula, so none was compared."], "values": {"formation_energy_eV_per_atom": -0.337, "energy_above_hull_meV_per_atom": 70, "cohesive_energy_eV_per_atom": 2.59, "band_gap_eV": 0.0, "states_at_fermi_level_per_eV_per_atom": 0.32, "unenhanced_sommerfeld_coefficient_mJ_per_K2_per_mol_of_atoms": 0.74, "density_g_per_cm3": 3.2, "volume_Å3_per_atom": 26.76, "magnetic_order": "none", "dimensions_of_bonding": 3, "is_polar": false, "nearest_neighbours_Å": {"Ca–Zn": 3.0, "Ca–Ga": 3.02, "Ga–Ga": 3.11}, "neighbours": {"Ca1": "7 Ga at 3.02 to 3.59 Å and 5 Ca (1 at 3.37, 3 at 3.48 and 1 at 3.56 Å) [anticuboctahedron]", "Ca2": "4 Ga (1 at 3.11, 2 at 3.31 and 1 at 3.46 Å), 3 Zn (2 at 3.17 and 1 at 3.28 Å) and 7 Ca (6 at 3.54 to 3.62 and 1 at 4.09 Å)", "Ca3": "1 Zn at 3.01 Å, 3 Ga (1 at 3.11 and 2 at 3.24 Å) and 6 Ca at 3.37 to 3.50 Å", "Ca4": "4 Ga (1 at 3.24, 2 at 3.28 and 1 at 3.78 Å) and 10 Ca (6 at 3.40 to 3.57 and 4 at 4.02 to 4.15 Å)", "Ca5": "3 Zn (1 at 3.00 and 2 at 3.15 Å), 3 Ga (1 at 3.09 and 2 at 3.42 Å) and 7 Ca at 3.48 to 4.02 Å", "Ca6": "5 Ga at 3.04 to 3.42 Å, 1 Zn at 3.10 Å and 5 Ca (2 at 3.54, 2 at 3.57 and 1 at 3.62 Å)", "Zn": "8 Ca at 3.00 to 3.28 Å", "Ga1": "8 Ca at 3.02 to 3.59 Å and 3 Ga (1 at 3.11 and 2 at 3.29 Å)", "Ga2": "1 Ga at 3.11 Å and 9 Ca at 3.24 to 3.42 Å", "Ga3": "9 Ca at 3.09 to 3.78 Å and 2 Ga at 3.29 Å"}, "shortest_distances_of_other_pairs_Å": {"Zn–Zn": 3.72, "Zn–Ga": 3.87}, "lowest_mixture_of_other_formulas": [{"formula": "Ca28Ga11", "space_group": "Imm2", "share_of_atoms": 0.524, "formation_energy_eV_per_atom": -0.362, "structure_is_from": "the Materials Project"}, {"formula": "Ca8Ga7", "space_group": "P2_13", "share_of_atoms": 0.326, "formation_energy_eV_per_atom": -0.519, "structure_is_by_analogy": true}, {"formula": "CaZn2", "space_group": "Imma", "share_of_atoms": 0.15, "formation_energy_eV_per_atom": -0.318, "structure_is_from": "the Materials Project"}], "energy_above_that_mixture_meV_per_atom": 70}, "structure": {"cell": {"a": 9.208, "b": 5.191, "c": 12.031, "beta": 111.44}, "sites": [["Ca", "2e", 0.0206, 0.25, 0.4106], ["Ca", "2e", 0.2508, 0.25, 0.9988], ["Ca", "2e", 0.3661, 0.25, 0.6407], ["Ca", "2e", 0.3799, 0.25, 0.3625], ["Ca", "2e", 0.6617, 0.25, 0.1742], ["Ca", "2e", 0.8335, 0.25, 0.8332], ["Zn", "2e", 0.5439, 0.25, 0.9061], ["Ga", "2e", 0.0823, 0.25, 0.7228], ["Ga", "2e", 0.7457, 0.25, 0.5314], ["Ga", "2e", 0.9714, 0.25, 0.1288]], "relaxed_in": "r²SCAN", "before_relaxation": {"source": "a calculated one from the Alexandria database", "space_group": "P2_1/m", "cell": {"a": 9.225, "b": 5.249, "c": 12.058, "beta": 111.16}, "sites": [["Ca", "2e", 0.0206, 0.25, 0.4105], ["Ca", "2e", 0.2498, 0.25, 0.9992], ["Ca", "2e", 0.3689, 0.25, 0.6397], ["Ca", "2e", 0.3792, 0.25, 0.3605], ["Ca", "2e", 0.6622, 0.25, 0.1762], ["Ca", "2e", 0.8336, 0.25, 0.8313], ["Zn", "2e", 0.5434, 0.25, 0.907], ["Ga", "2e", 0.0859, 0.25, 0.7224], ["Ga", "2e", 0.7437, 0.25, 0.5306], ["Ga", "2e", 0.9711, 0.25, 0.1266]]}}, "notes_on_the_results": {"notes": ["No lower state came from starting with parallel or opposed spins."]}, "run_times": {"relaxation_and_ground_state": ["The learned potential PET-MAD, first guess at the structure, which DFT may not use (20 atoms): 19 s on 4 vCPUs (AMD EPYC).", "r²SCAN single point (20 atoms, 18 k-points, spin-polarised): 86 s on 4 vCPUs (Intel Xeon).", "r²SCAN single point, 10 runs (20 atoms): from 12 s to 54 s (both of those: 60 k-points, spin-polarised, light settings) on 16 vCPUs, summing to 4.9 min.", "r²SCAN relaxation (20 atoms, 72 k-points, 5 steps): 34 s on 16 vCPUs (Intel Xeon).", "r²SCAN single point with band energies (20 atoms, 96 k-points, bands at 148 k-points): 32 s on 16 vCPUs (Intel Xeon).", "Together these used 1.7 vCPU-hours."]}}